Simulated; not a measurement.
{"material": "amorphous Sn₀.₇Si₀.₃O₂ on GaN", "family": "amorphous insulators on GaN and silicon carbide", "design": {"channel": "GaN", "host": "Sn", "guest": "Si", "share": 0.3, "nitrogen": 0}, "what": "one cell of amorphous Sn₀.₇Si₀.₃O₂", "formula": "Sn26O74Si11", "method": "Quenched from the melt with the learned potential PET-MAD, which also gave the vibrations, and relaxed with its cell in r²SCAN (our DFT code). The gap with vibrations is from one snapshot, so its difference from the gap at rest is noisy. A gap is at Γ. It passes over one filled level for every 20 anions, and up to as many empty ones that are spread over fewer than ten atoms. The optical permittivity is from r²SCAN in VASP.", "check_against_measurements": {"summary": "Barriers for holes were compared with 18 photoemission values from three groups, mostly of simple oxides on GaN. A change of insulator within one group's values was 0.63 eV off, against 1.03 eV for predicting no change, but among the metal oxides alone it was hardly better than predicting no change. Barriers for electrons failed the same check (1.6 eV off, no better than no change), and oxynitrides, the interface's own dipole and the other properties are unchecked.", "properties": {"barrier for holes": {"bar": "missed, with an error in a change of 0.63 eV, where 0.5 was allowed and predicting no change gives 1.03", "least_change_taken_as_resolved": "0.65 eV"}}, "failed": {"barrier for electrons": "an error in a change of 1.63 eV, against a bar of 0.50 and 1.60 for predicting no change"}}, "known_limit": "Against 12 measured cases on GaN and SiC, ten of this method's conduction edges were within about 0.8 eV, as often high as low. MgO's was about 3 eV too low, and that of an oxide of Al and Ti 1.5 eV too high. So a change in the barrier for electrons between insulators was no better than predicting none.", "caveats": ["By our own rule, a cell is partly crystallised if its cations' strongest Bragg peak is over half a perfect crystal's. Glassy ones have 0.15 to 0.4 of it, and some lie between.", "The hybrid's gaps of these glasses can miss those of real films by about 2 eV either way. Silica's is 9.9 eV against a measured 8.9 (Afanas'ev and Stesmans, 2000), and MgO's barriers on GaN are 2.3 eV for holes and 0.1 for electrons, against a measured 1.2 and 2.8 (Supardan and colleagues, 2019)."], "quench_ps": 14.1, "partly_crystallised": false, "density_g_cm3": 4.771, "optical_permittivity_zz": 3.2, "gap_ev": {"r2scan": 2.266, "hse06": 3.339, "dielectric_dependent_pbe0": 4.701, "dielectric_dependent_pbe0_with_vibrations": 4.437}, "cations": {"Si": {"anions_around": 4.091, "median_bond_angstrom": 1.632}, "Sn": {"anions_around": 5.423, "median_bond_angstrom": 2.04}}, "largest_force_left_ev_angstrom": 0.04, "structure_from_learned_potential": {"lattice_angstrom": [[11.719, 0.0, 0.0], [0.0, 11.719, 0.0], [0.0, 0.0, 11.719]], "sites_fractional": [["O", 0.8235, 0.7836, 0.1273], ["O", 0.4273, 0.2986, 0.0793], ["O", 0.6273, 0.9077, 0.2197], ["O", 0.4182, 0.7314, 0.4755], ["Sn", 0.3682, 0.0445, 0.2351], ["Sn", 0.2562, 0.5539, 0.2493], ["Si", 0.1021, 0.762, 0.3831], ["Sn", 0.4105, 0.6556, 0.9892], ["O", 0.3699, 0.0757, 0.4189], ["O", 0.6328, 0.5946, 0.41], ["O", 0.2785, 0.4102, 0.71], ["Sn", 0.5666, 0.2773, 0.1831], ["O", 0.8951, 0.212, 0.5033], ["O", 0.2341, 0.3175, 0.9926], ["O", 0.0223, 0.6524, 0.4432], ["Sn", 0.6254, 0.0069, 0.5778], ["Si", 0.1176, 0.1379, 0.7584], ["O", 0.8217, 0.0334, 0.9847], ["O", 0.0102, 0.8439, 0.3283], ["Si", 0.3542, 0.619, 0.5283], ["O", 0.6925, 0.1302, 0.8198], ["Sn", 0.7161, 0.9645, 0.8564], ["O", 0.1714, 0.819, 0.7306], ["Sn", 0.6183, 0.7531, 0.48], ["O", 0.8, 0.4411, 0.0866], ["O", 0.4555, 0.318, 0.3193], ["Sn", 0.5295, 0.4654, 0.3721], ["O", 0.8983, 0.2456, 0.9903], ["O", 0.8032, 0.7065, 0.6845], ["O", 0.6188, 0.3423, 0.4661], ["O", 0.0224, 0.4058, 0.8432], ["O", 0.0816, 0.1716, 0.8921], ["O", 0.5937, 0.4478, 0.2006], ["Sn", 0.8271, 0.6055, 0.3927], ["O", 0.3688, 0.9295, 0.6322], ["O", 0.185, 0.7, 0.2945], ["O", 0.2881, 0.6944, 0.8748], ["O", 0.2211, 0.5872, 0.5107], ["O", 0.5884, 0.6613, 0.0795], ["Sn", 0.3597, 0.9004, 0.4571], ["Sn", 0.9201, 0.8948, 0.2004], ["Sn", 0.7886, 0.3094, 0.4165], ["O", 0.4507, 0.1737, 0.875], ["O", 0.5858, 0.946, 0.9829], ["O", 0.3323, 0.6818, 0.6641], ["O", 0.7155, 0.2409, 0.2789], ["O", 0.8522, 0.0378, 0.2541], ["O", 0.3944, 0.9358, 0.8561], ["Sn", 0.6787, 0.6772, 0.7953], ["O", 0.493, 0.3791, 0.7401], ["Sn", 0.4693, 0.3365, 0.9017], ["Sn", 0.6863, 0.0621, 0.2612], ["O", 0.5197, 0.1234, 0.2665], ["O", 0.0687, 0.2322, 0.6581], ["O", 0.727, 0.7993, 0.9112], ["O", 0.7144, 0.5409, 0.879], ["O", 0.3805, 0.55, 0.3664], ["Sn", 0.9822, 0.0924, 0.0181], ["Si", 0.9002, 0.4581, 0.1763], ["O", 0.0637, 0.218, 0.124], ["Sn", 0.7381, 0.2003, 0.9641], ["Sn", 0.6517, 0.5062, 0.0336], ["Si", 0.0311, 0.1852, 0.5214], ["O", 0.5153, 0.7123, 0.8532], ["O", 0.1245, 0.5988, 0.7374], ["O", 0.2709, 0.1755, 0.1944], ["Sn", 0.4062, 0.0764, 0.7466], ["O", 0.7721, 0.7589, 0.3985], ["O", 0.0479, 0.4493, 0.5579], ["O", 0.1799, 0.835, 0.4801], ["Sn", 0.6639, 0.8148, 0.0816], ["Si", 0.3979, 0.3954, 0.642], ["O", 0.5773, 0.7185, 0.646], ["O", 0.5394, 0.9047, 0.4648], ["Si", 0.4441, 0.9344, 0.9902], ["O", 0.1216, 0.4775, 0.3445], ["O", 0.0673, 0.0528, 0.5178], ["O", 0.3904, 0.0315, 0.0678], ["Sn", 0.0848, 0.3142, 0.2694], ["Si", 0.2926, 0.2859, 0.1144], ["O", 0.2386, 0.3799, 0.2062], ["Si", 0.8384, 0.8356, 0.6473], ["Sn", 0.092, 0.9154, 0.6172], ["Sn", 0.4469, 0.8073, 0.7299], ["O", 0.4829, 0.4981, 0.9613], ["O", 0.4359, 0.5126, 0.5685], ["O", 0.5111, 0.1273, 0.6168], ["O", 0.027, 0.4434, 0.1166], ["Si", 0.1002, 0.5368, 0.4688], ["O", 0.2522, 0.1383, 0.7349], ["O", 0.3854, 0.3001, 0.5453], ["Sn", 0.4898, 0.2033, 0.4519], ["O", 0.5799, 0.9412, 0.7343], ["O", 0.6557, 0.1092, 0.4444], ["O", 0.0377, 0.9577, 0.0957], ["O", 0.0582, 0.0168, 0.7472], ["Si", 0.2185, 0.6936, 0.7566], ["O", 0.1034, 0.2471, 0.4199], ["O", 0.3319, 0.8923, 0.2913], ["O", 0.8308, 0.4631, 0.4737], ["O", 0.9561, 0.8289, 0.5802], ["Sn", 0.0612, 0.3324, 0.9853], ["O", 0.3061, 0.5821, 0.0972], ["O", 0.6517, 0.1491, 0.1008], ["Sn", 0.1139, 0.4329, 0.7103], ["O", 0.8882, 0.5786, 0.2409], ["O", 0.8382, 0.9303, 0.7461], ["O", 0.7365, 0.8824, 0.5605], ["O", 0.628, 0.3344, 0.9796], ["O", 0.4229, 0.8129, 0.0502], ["O", 0.9136, 0.356, 0.2775]]}, "structure_after_r2scan": {"lattice_angstrom": [[11.687, -0.095, -0.071], [-0.095, 11.947, -0.016], [-0.071, -0.016, 11.418]], "sites_fractional": [["O", 0.8126, 0.786, 0.13], ["O", 0.4265, 0.2991, 0.0781], ["O", 0.6258, 0.9085, 0.2269], ["O", 0.4177, 0.7312, 0.4684], ["Sn", 0.362, 0.0486, 0.2351], ["Sn", 0.2535, 0.553, 0.2497], ["Si", 0.1016, 0.7598, 0.3806], ["Sn", 0.4199, 0.6523, 0.99], ["O", 0.3661, 0.0752, 0.4196], ["O", 0.6288, 0.5962, 0.4074], ["O", 0.2827, 0.4078, 0.7165], ["Sn", 0.5694, 0.2773, 0.1824], ["O", 0.8951, 0.2132, 0.5051], ["O", 0.2303, 0.3226, 0.9927], ["O", 0.0238, 0.6538, 0.4456], ["Sn", 0.6265, 0.0094, 0.5783], ["Si", 0.1196, 0.1358, 0.7617], ["O", 0.8188, 0.0359, 0.9871], ["O", 0.0107, 0.838, 0.3212], ["Si", 0.3576, 0.6172, 0.523], ["O", 0.6995, 0.1239, 0.8071], ["Sn", 0.7187, 0.9627, 0.8566], ["O", 0.1691, 0.8145, 0.7286], ["Sn", 0.6151, 0.758, 0.4725], ["O", 0.8021, 0.4399, 0.0824], ["O", 0.4559, 0.3166, 0.3179], ["Sn", 0.5297, 0.4616, 0.3751], ["O", 0.8948, 0.2446, 0.9857], ["O", 0.803, 0.7105, 0.6771], ["O", 0.6196, 0.3411, 0.4702], ["O", 0.0198, 0.4041, 0.8418], ["O", 0.0819, 0.17, 0.897], ["O", 0.5987, 0.4445, 0.2022], ["Sn", 0.8181, 0.6045, 0.3938], ["O", 0.3647, 0.9275, 0.6319], ["O", 0.1868, 0.6975, 0.294], ["O", 0.2955, 0.704, 0.8794], ["O", 0.2225, 0.5855, 0.513], ["O", 0.5913, 0.6529, 0.0825], ["Sn", 0.3572, 0.8987, 0.4543], ["Sn", 0.913, 0.8964, 0.2003], ["Sn", 0.789, 0.3119, 0.4205], ["O", 0.4583, 0.1714, 0.8758], ["O", 0.5898, 0.9561, 0.9844], ["O", 0.3349, 0.6837, 0.6628], ["O", 0.7172, 0.2409, 0.2792], ["O", 0.8491, 0.0378, 0.2549], ["O", 0.3963, 0.931, 0.8566], ["Sn", 0.6811, 0.6792, 0.7918], ["O", 0.4983, 0.3743, 0.7372], ["Sn", 0.4675, 0.3337, 0.9002], ["Sn", 0.6833, 0.0642, 0.2611], ["O", 0.5169, 0.1247, 0.2647], ["O", 0.07, 0.2273, 0.6616], ["O", 0.7197, 0.8009, 0.9117], ["O", 0.7171, 0.5449, 0.8751], ["O", 0.3806, 0.5475, 0.369], ["Sn", 0.9782, 0.0957, 0.0231], ["Si", 0.9005, 0.4588, 0.1773], ["O", 0.0567, 0.2201, 0.1306], ["Sn", 0.7339, 0.1985, 0.9561], ["Sn", 0.6536, 0.503, 0.0302], ["Si", 0.0309, 0.1831, 0.5236], ["O", 0.5172, 0.7064, 0.8492], ["O", 0.132, 0.5965, 0.747], ["O", 0.2683, 0.1768, 0.19], ["Sn", 0.4057, 0.0722, 0.7486], ["O", 0.7715, 0.7574, 0.3979], ["O", 0.0463, 0.4522, 0.5608], ["O", 0.1802, 0.8367, 0.4776], ["Sn", 0.6506, 0.8133, 0.0843], ["Si", 0.3992, 0.3956, 0.6412], ["O", 0.5777, 0.7228, 0.6408], ["O", 0.5364, 0.9068, 0.4648], ["Si", 0.45, 0.9341, 0.9921], ["O", 0.1174, 0.4804, 0.3441], ["O", 0.064, 0.0526, 0.5169], ["O", 0.383, 0.0228, 0.0661], ["Sn", 0.0829, 0.3193, 0.2738], ["Si", 0.2917, 0.289, 0.1157], ["O", 0.2409, 0.3799, 0.2119], ["Si", 0.839, 0.8386, 0.6424], ["Sn", 0.0938, 0.9166, 0.6169], ["Sn", 0.4484, 0.8069, 0.729], ["O", 0.4837, 0.4945, 0.9585], ["O", 0.4374, 0.5137, 0.5717], ["O", 0.5085, 0.1242, 0.6171], ["O", 0.028, 0.4426, 0.1187], ["Si", 0.0984, 0.5404, 0.4711], ["O", 0.2548, 0.1378, 0.738], ["O", 0.3835, 0.3026, 0.5415], ["Sn", 0.4874, 0.2028, 0.4529], ["O", 0.5801, 0.9385, 0.7333], ["O", 0.6554, 0.1109, 0.4449], ["O", 0.0319, 0.9614, 0.0967], ["O", 0.0645, 0.0136, 0.7524], ["Si", 0.2226, 0.696, 0.7587], ["O", 0.1056, 0.2468, 0.4232], ["O", 0.3281, 0.8955, 0.285], ["O", 0.8253, 0.4659, 0.478], ["O", 0.9567, 0.8329, 0.5748], ["Sn", 0.0565, 0.3298, 0.9863], ["O", 0.3125, 0.5834, 0.0988], ["O", 0.649, 0.1508, 0.097], ["Sn", 0.1189, 0.4361, 0.7142], ["O", 0.8865, 0.5777, 0.2418], ["O", 0.8428, 0.9268, 0.7487], ["O", 0.7376, 0.8892, 0.5552], ["O", 0.6295, 0.3332, 0.9734], ["O", 0.4517, 0.8107, 0.0531], ["O", 0.912, 0.3599, 0.2817]]}, "run_times": ["r²SCAN and HSE06 on the channel's crystal in our DFT code (4 atoms): 11 s on 16 vCPUs (Intel Xeon).", "melt, quench and vibrations of the glass with PET-MAD, 6 runs (111 atoms): 2,125 to 2,832 s each on 4 vCPUs (AMD EPYC).", "r²SCAN relaxation of the glass in our DFT code, 6 runs (111 atoms): 274 to 1,076 s each on 16 vCPUs (AMD EPYC, Intel Xeon).", "levels of the glass in our DFT code, once with HSE06 and twice with dielectric-dependent PBE0, 6 runs (111 atoms): 330 to 627 s each on 16 vCPUs (AMD EPYC, Intel Xeon).", "melt and quench of the insulator on the channel with PET-MAD, 10 runs (297 atoms): 1,332 to 1,778 s each on 16 vCPUs (AMD EPYC).", "r²SCAN relaxation of the stack in our DFT code, 10 runs (387 atoms): 446 to 1,909 s each on 16 vCPUs (AMD EPYC, Intel Xeon)."]}